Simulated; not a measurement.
{"formula": "La2CoCu", "space_group": "Amm2", "property": "relaxed structure and formation energy", "method": {"name": "r²SCAN", "program": "dft", "known_error": "On magnetic metals in our tests, it missed measured formation enthalpies by 0.08 eV per atom and volumes by 2% on average. Its competing phases and elements may have used any of our builds. Put on one zero, their energies agreed within 0.13 meV per atom in nine of ten, but about one magnetic run in fifty ended in another state."}, "notes": ["A learned potential took the relaxation's first steps, and DFT finished it. No distortion of lower symmetry was looked for, except any that an order of spins or orbitals brings, so the crystal may be unstable against one.", "The hull is built from a list of measured and predicted phases of these elements, in the same method. Most of those were relaxed by a learned potential and then loosely by DFT, which in a few left the potential's cell as it was.", "In our tests the cohesive energies of 22 transition metals missed by 0.4 eV per atom on average, and a compound carries its elements' errors in proportion.", "The states at the Fermi level are averaged over about 0.1 eV.", "A label such as La1 counts that element's sites, in the structure's order.", "The formation energy is relative to double hcp La, ferromagnetic fcc Co (lower in r²SCAN than its usual form) and fcc Cu.", "r²SCAN puts the magnetic metals Cr, Fe and Co too low in energy beside many of their compounds, so one that has been made can seem unstable, most of all where that element is among its competing phases. In our tests, the formation energies of CoSb, Co₂P, Zr₂Co, HfCo₂, FeGe, FeSi and Cr₃Si lay about 0.1 to 0.2 eV per atom above measured ones, but those of Pt's alloys with Cr or Fe (CrPt₃, FePt, FePt₃ and Fe₃Pt) lay about as far below.", "r²SCAN can give a metal moments that are too large, or that the real one lacks, and can choose the wrong order."], "structure": {"cell": {"a": 4.611, "b": 3.833, "c": 10.863}, "sites": [["La", "2a", 0, 0, 0], ["La", "2b", 0.5, 0, 0.2775], ["Co", "2a", 0, 0, 0.713], ["Cu", "2b", 0.5, 0, 0.5729]], "relaxed_in": "r²SCAN", "before_relaxation": {"source": "a calculated one from the Alexandria database", "space_group": "Amm2", "cell": {"a": 4.461, "b": 3.935, "c": 10.751}, "sites": [["La", "2a", 0, 0, 0], ["La", "2b", 0.5, 0, 0.2718], ["Co", "2a", 0, 0, 0.7027], ["Cu", "2b", 0.5, 0, 0.5671]]}}, "values": {"formation_energy_eV_per_atom": -0.019, "energy_above_hull_meV_per_atom": 97, "cohesive_energy_eV_per_atom": 4.14, "band_gap_eV": 0.0, "states_at_fermi_level_per_eV_per_atom": 0.68, "unenhanced_sommerfeld_coefficient_mJ_per_K2_per_mol_of_atoms": 1.61, "density_g_per_cm3": 6.92, "volume_Å3_per_atom": 24.0, "magnetic_order": "antiferromagnetic", "kind_of_order_is_decided_in_this_method": true, "net_moment_μB_per_formula_unit": 0.0, "dimensions_of_bonding": 3, "is_polar": true, "nearest_neighbours_Å": {"Co–Cu": 2.76, "La–Cu": 2.94, "La–Co": 3.0}, "neighbours": {"La1": "3 Co (2 at 3.00 and 1 at 3.12 Å), 4 Cu at 3.10 Å and 8 La (2 at 3.80, 2 at 3.83 and 4 at 3.85 Å)", "La2": "3 Cu (2 at 2.94 and 1 at 3.21 Å), 4 Co at 3.08 Å and 8 La (2 at 3.80, 2 at 3.83 and 4 at 3.85 Å)", "Co": "2 Cu at 2.76 Å and 7 La (2 at 3.00, 4 at 3.08 and 1 at 3.12 Å)", "Cu": "2 Co at 2.76 Å and 7 La (2 at 2.94, 4 at 3.10 and 1 at 3.21 Å)"}, "shortest_distances_of_other_pairs_Å": {"Co–Co": 3.83, "Cu–Cu": 3.83}, "lowest_mixture_of_other_formulas": [{"formula": "LaCo", "space_group": "P6_3/mmc", "share_of_atoms": 0.5, "formation_energy_eV_per_atom": -0.07, "structure_is_from": "our own calculations"}, {"formula": "LaCu", "space_group": "Pnma", "share_of_atoms": 0.5, "formation_energy_eV_per_atom": -0.162, "structure_is_from": "the Materials Project"}], "energy_above_that_mixture_meV_per_atom": 97}, "notes_on_the_results": {"notes": ["Another structure of this formula, one from Alexandria in space group P2_1/m, lies 11 meV per atom above the crystal."]}, "run_times": {"relaxation_and_ground_state": ["The learned potential PET-OMat, first guess at the structure, which DFT may not use (4 atoms): 7 s on 4 vCPUs (AMD EPYC).", "r²SCAN single point, 7 runs: from 16 s (4 atoms, 320 k-points, light settings) to 70 s (8 atoms, 160 k-points, spin-polarised, light settings) on 4 vCPUs (Intel Xeon), summing to 4.6 min.", "r²SCAN single point, 4 runs (spin-polarised): from 26 s (8 atoms, 192 k-points, light settings) to 65 s (16 atoms, 80 k-points, light settings) on 16 vCPUs (Intel Xeon), summing to 2.7 min.", "r²SCAN relaxation, 3 runs (spin-polarised): from 24 s (4 atoms, 420 k-points, 7 steps) to 2.0 min (4 atoms, 2,160 k-points, 5 steps) on 16 vCPUs (Intel Xeon), summing to 3.8 min.", "r²SCAN single point with band energies (8 atoms, 640 k-points, bands at 204 k-points, spin-polarised): 1.7 min on 16 vCPUs (Intel Xeon).", "Together these used 2.5 vCPU-hours."]}}